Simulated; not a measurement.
{"formula": "Ca2NiGa2", "space_group": "C2/m", "property": "relaxed structure and formation energy", "method": {"name": "r²SCAN", "program": "dft", "known_error": "On alloys and other crystals with few anions or none in our tests, it missed measured formation enthalpies by 0.05 eV per atom and volumes by 1.5% on average. Its competing phases and elements may have used any of our builds. Put on one zero, their energies agreed within 0.13 meV per atom in nine of ten, but about one magnetic run in fifty ended in another state."}, "notes": ["A learned potential took the relaxation's first steps, and DFT finished it. No distortion of lower symmetry was looked for, except any that an order of spins or orbitals brings, so the crystal may be unstable against one.", "The hull is built from a list of measured and predicted phases of these elements, in the same method. Most of those were relaxed by a learned potential and then loosely by DFT, which in a few left the potential's cell as it was.", "In our tests the cohesive energies of 22 transition metals missed by 0.4 eV per atom on average, and a compound carries its elements' errors in proportion.", "The states at the Fermi level are averaged over about 0.1 eV.", "A label such as Ca1 counts that element's sites, in the structure's order.", "The formation energy is relative to fcc Ca, ferromagnetic fcc Ni and α-Ga.", "Our list of phases has no other structure of this formula, so none was compared."], "values": {"formation_energy_eV_per_atom": -0.463, "energy_above_hull_meV_per_atom": 42, "cohesive_energy_eV_per_atom": 3.36, "band_gap_eV": 0.0, "states_at_fermi_level_per_eV_per_atom": 0.59, "unenhanced_sommerfeld_coefficient_mJ_per_K2_per_mol_of_atoms": 1.39, "density_g_per_cm3": 4.25, "volume_Å3_per_atom": 21.75, "magnetic_order": "none", "dimensions_of_bonding": 3, "is_polar": false, "nearest_neighbours_Å": {"Ni–Ga": 2.39, "Ca–Ga": 3.05}, "neighbours": {"Ca1": "7 Ga at 3.10 to 3.38 Å, 4 Ni (1 at 3.10, 2 at 3.14 and 1 at 3.45 Å) and 3 Ca (1 at 3.45 and 2 at 3.69 Å)", "Ca2": "6 Ga at 3.05 to 3.23 Å, 2 Ni at 3.18 Å and 6 Ca at 3.69 to 3.87 Å", "Ni": "4 Ga (2 at 2.39, 1 at 2.44 and 1 at 2.46 Å) and 5 Ca (1 at 3.10, 2 at 3.14 and 2 at 3.18 Å)", "Ga1": "3 Ni (2 at 2.39 and 1 at 2.46 Å), 6 Ca at 3.08 to 3.38 Å and 2 Ga at 3.13 Å", "Ga2": "1 Ni at 2.44 Å, 1 Ga at 2.68 Å (Ni–Ga–Ga 120°) and 7 Ca at 3.05 to 3.23 Å"}, "shortest_distances_of_other_pairs_Å": {"Ni–Ni": 3.7}, "lowest_mixture_of_other_formulas": [{"formula": "Ca3Ni4Ga4", "space_group": "I-43m", "share_of_atoms": 0.55, "formation_energy_eV_per_atom": -0.508, "structure_is_from": "the Materials Project"}, {"formula": "Ca8Ga7", "space_group": "P2_13", "share_of_atoms": 0.396, "formation_energy_eV_per_atom": -0.519, "structure_is_by_analogy": true}, {"formula": "Ca28Ga11", "space_group": "Imm2", "share_of_atoms": 0.054, "formation_energy_eV_per_atom": -0.362, "structure_is_from": "the Materials Project"}], "energy_above_that_mixture_meV_per_atom": 42}, "structure": {"cell": {"a": 10.844, "b": 4.24, "c": 10.648, "beta": 117.33}, "sites": [["Ca", "4i", 0.0069, 0, 0.1649], ["Ca", "4i", 0.193, 0, 0.6136], ["Ni", "4i", 0.2891, 0, 0.1561], ["Ga", "4i", 0.3133, 0, 0.9377], ["Ga", "4i", 0.4954, 0, 0.6235]], "relaxed_in": "r²SCAN", "before_relaxation": {"source": "a calculated one from the Alexandria database", "space_group": "C2/m", "cell": {"a": 10.977, "b": 4.194, "c": 10.803, "beta": 116.78}, "sites": [["Ca", "4i", 0.0061, 0, 0.1648], ["Ca", "4i", 0.1939, 0, 0.6144], ["Ni", "4i", 0.2917, 0, 0.1606], ["Ga", "4i", 0.317, 0, 0.9394], ["Ga", "4i", 0.4906, 0, 0.6213]]}}, "notes_on_the_results": {"notes": ["The relaxed crystal is itself among the listed phases, one from Alexandria.", "No lower state came from starting with parallel or opposed spins."]}, "run_times": {"relaxation_and_ground_state": ["The learned potential PET-OMat, first guess at the structure, which DFT may not use (10 atoms): 11 s on 4 vCPUs (AMD EPYC).", "r²SCAN single point, 4 runs (10 atoms): from 15 s (162 k-points, light settings) to 22 s (48 k-points, spin-polarised) on 4 vCPUs (AMD EPYC), summing to 71 s.", "r²SCAN single point, 9 runs: from 8 s (10 atoms, 196 k-points, spin-polarised, light settings) to 21 s (20 atoms, 98 k-points, spin-polarised, light settings) on 16 vCPUs (AMD EPYC), summing to 2.2 min.", "r²SCAN relaxation, 2 runs (10 atoms): 24 s (200 k-points, 8 steps) and 32 s (480 k-points, 6 steps) on 16 vCPUs (AMD EPYC).", "r²SCAN single point with band energies (10 atoms, 240 k-points, bands at 283 k-points): 22 s on 16 vCPUs (AMD EPYC).", "Together these used 61 vCPU-minutes."]}}